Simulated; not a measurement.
{"step": "(EtCp)* + O* → cyclo[C(CHCH3)CHCHCHCH]* + OH*", "abbreviations": {"EtCp": "ethylcyclopentadienyl, C7H9"}, "face": "Rh(100)", "about": "Part of a network of reactions for the thermal atomic layer deposition of Rh on itself. The slab was cut from the crystal at rev-vdW-DF2's lattice (a = 3.811 Å), and is 7.6 Å thick, with its lowest 60% of atoms held. In rev-vdW-DF2 its surface energy is 14% above that of the lowest face that was tried, (111). In rev-vdW-DF2's tests of this slab with Cl, CO and an adatom, a finer k-mesh than the energies' moved an energy of adsorption by up to 0.01 eV (0.6%), a wider cell (where the site was the same) by 0.007 eV (0.4%), and more held layers by 0.02 eV (1.1%), where the percentages are of those energies' mean size.", "method": "Plane-wave PAW DFT in our DFT code. rev-vdW-DF2 made the structures and vibrations, from starts that learned potentials proposed, and r²SCAN+rVV10, optB88-vdW and RPBE are single points on those structures. optB88-vdW is close kin to rev-vdW-DF2, so their agreement shows little, and RPBE has no dispersion, so it binds large fragments too weakly. A star marks what is adsorbed. Each fragment is alone in its cell on a clean face, where a film that grows is crowded and rough. Energies are electronic, with no zero-point energy unless they say so. The slab is Rh80, with its lowest 48 atoms held, in a cell of 1.16 nm² by 25 Å, with a dipole correction. Its k-mesh is 2×2 shifted for structures and 3×3 for energies, which are extrapolated from a Gaussian smearing of 0.2 eV. Each energy had a search for lower electronic states. rev-vdW-DF2's also tested for a magnet, and the other methods have spin only where it found one. Wavenumbers are with the slab held still, so by the reduced mass the stretch of a bond to one of its atoms is too low, by up to about half where that atom is much the lighter. Reactants and products are each at their lowest found, and apart, from runs that aren't among those timed here. Atoms count as bonded within 1.22 times the sum of their covalent radii plus 0.1 Å, and hollows of different stacking aren't told apart.", "search": "The learned potential PET-MAD began 18 scans and 40 guesses with the bonds half made, and refined the lowest, which it also tried at 24 other places. Another learned potential climbed from 32 copies of the lowest tops. DFT tried 2 of the lowest paths, and a lower one may exist. Moves between sites and conformers are taken to be faster than the step. One calculator jumped between all these structures, which is the likely cause of any warning on its trajectory's energy.", "known_errors": ["Against 15 barriers of small molecules on Ru, Rh, Ir and NiAl, derived from measurements (three are those of functionals that match molecular beams, one of them RPBE), the mean absolute error was 0.41 eV (46% of the mean size) in rev-vdW-DF2, 0.50 (55%) in r²SCAN+rVV10, 0.35 (39%) in optB88-vdW and 0.16 (18%) in RPBE. On average rev-vdW-DF2 put the 7 from the gas 0.56 eV (77%) too low, the 5 splittings on the surface 0.29 eV (31%) too low and the 3 recombinations 0.28 eV (22%) too high. In rev-vdW-DF2, 29 differences between them of over 0.2 eV (0.87 on average) were 58% off, and 86% had the right sign. So rev-vdW-DF2 missed our pass mark (0.2 eV and 25%, with differences under 50% off and 85% right in sign). RPBE met it. Trends between faces are barely tested. No measured case had a halogen, a precursor or a large ligand, or was on Mo or a silicide.", "A random 162 steps were searched again on PET-MAD alone, about three times as hard and from another seed. In rev-vdW-DF2 its top was over 0.1 eV lower (about 14% of a typical barrier) in 24, and that much higher in 11. Only 10 of the lower ones were converged saddles that lead to the products, and those were at most 0.5 eV lower.", "As a test of the program alone, VASP made r²SCAN+rVV10 single points on the same structures for 1099 steps of smaller fragments without spin. Its barriers differed from our DFT code's by a mean 0.004 eV (0.6% of their mean size), and by at most 0.03."], "outcome": "The top is a saddle that was converged on DFT's forces, with a negative curvature along its mode. DFT relaxations from its two sides gave the structures before and after it. Those could stop at 0.05 eV/Å, so either may be a shelf and no true minimum.", "reaction_energy_eV": {"rev-vdW-DF2": -0.47, "r²SCAN+rVV10": -0.55, "optB88-vdW": -0.46, "RPBE": -0.32, "range": "0.23 eV, 51% of their mean size (0.09 eV without RPBE)", "signs": "agree"}, "in_rev-vdW-DF2": {"apart": {"(EtCp)*": "C to 1 Rh (×5)", "O*": "O to 4 Rh", "cyclo[C(CHCH3)CHCHCHCH]*": "C to 1 Rh (×6)", "OH*": "O to 2 Rh"}, "along_the_path": {"before": {"eV_against_the_top_on_the_structures_mesh": -0.9, "parting_C5–H6_Å": 1.1, "forming_H6–O17_Å": 2.59, "bonded": "C to 1 Rh (×5); O to 4 Rh"}, "top": {"eV_against_the_top_on_the_structures_mesh": 0.0, "parting_C5–H6_Å": 1.35, "forming_H6–O17_Å": 1.2, "bonded": "C to 1 Rh (×4); O to 2 Rh"}, "after": {"eV_against_the_top_on_the_structures_mesh": -0.14, "parting_C5–H6_Å": 1.77, "forming_H6–O17_Å": 1.0, "bonded": "C to 1 Rh (×4); O to 2 Rh"}}, "at_the_top": {"bonds_to_the_slab_Å": {"C9–Rh(s)": [2.18], "C11–Rh(s)": [2.12], "C13–Rh(s)": [2.11], "C15–Rh(s)": [2.2], "O17–Rh(s)": [1.98, 1.99]}, "own_bonds_Å": {"C1–C5": 1.51, "C5–H6": 1.35, "C5–C8": 1.42, "C8–C9": 1.46, "C9–C11": 1.48, "C11–C13": 1.48, "C8–C15": 1.46, "C13–C15": 1.48, "H6–O17": 1.2}, "bader_charge_e": -0.71, "bader_charges_e": {"C1": 0.03, "C5": -0.1, "C8": -0.04, "C9": -0.1, "C11": -0.09, "C13": -0.09, "C15": -0.1, "O17": -0.85}, "work_function_eV": {"clean": 5.37, "with_it": 4.54}, "d_band_centre_of_the_bonded_atoms_when_clean_eV": -1.69, "largest_move_of_a_slab_atom_Å": 0.11, "wavenumbers_cm-1": "1082i 60 95 118 132 178 202 220 307 369 372 403 449 462 571 583 642 649 742 753 792 832 855 880 884 918 944 985 1013 1034 1053 1140 1163 1193 1224 1236 1259 1269 1331 1364 1431 1439 1479 2915 2964 2990 2998 3005 3018 3045 3069", "structure_Å": "C1 0.00 0.00 3.88; H2 0.82 -0.06 3.14; H3 -0.11 -0.99 4.33; H4 0.32 0.70 4.67; C5 -1.29 0.43 3.22; H6 -1.43 -0.52 2.28; H7 -2.22 0.21 3.77; C8 -1.35 1.64 2.48; C9 -2.56 2.37 2.14; H10 -3.51 2.11 2.62; C11 -2.19 3.80 1.99; H12 -2.76 4.57 2.53; C13 -0.71 3.86 1.99; H14 -0.20 4.68 2.52; C15 -0.21 2.48 2.13; H16 0.77 2.30 2.58; O17 -1.44 -1.36 1.43; Rh(s) -2.79 1.64 0.10; Rh(s) -2.76 4.30 0.02; Rh(s) -0.09 4.31 0.02; Rh(s) -0.05 1.65 0.11; Rh(s) -2.85 -1.10 0.07; Rh(s) -0.01 -1.10 0.07"}}, "run_times": ["a search for a fragment's poses with the learned potential PET-MAD (96 atoms): 630 s on 16 vCPUs (AMD EPYC).", "a search for a step's saddles with the learned potential PET-MAD (97 atoms): 2,511 s on 16 vCPUs (Intel Xeon).", "rev-vdW-DF2 search for a saddle and its ends in our DFT code, with the learned potential PET-MAD choosing the steps, 2 runs (97 atoms): 1,805 to 4,382 s each on 16 vCPUs (Intel Xeon).", "rev-vdW-DF2 relaxation of a slab in our DFT code (80 atoms): 67 s on 16 vCPUs (Intel Xeon).", "rev-vdW-DF2 single point on a slab in our DFT code, with a search for lower electronic states, 3 runs (80 to 97 atoms): 36 to 1,622 s each on 16 vCPUs (AMD EPYC, Intel Xeon).", "r²SCAN+rVV10 single point on a slab in our DFT code, with a search for lower electronic states, 2 runs (80 to 97 atoms): 157 to 386 s each on 16 vCPUs (AMD EPYC, Intel Xeon).", "optB88-vdW single point on a slab in our DFT code, with a search for lower electronic states, 2 runs (80 to 97 atoms): 129 to 145 s each on 16 vCPUs (Intel Xeon).", "RPBE single point on a slab in our DFT code, with a search for lower electronic states, 2 runs (80 to 97 atoms): 76 to 153 s each on 16 vCPUs (Intel Xeon).", "searches for saddles and their ends with a learned potential, and not DFT (97 atoms): 10 s on one shared H100.", "rev-vdW-DF2 force constants of an adsorbate by finite differences in our DFT code, 3 runs (97 atoms): 827 to 1,692 s each on 16 vCPUs (AMD EPYC, Intel Xeon)."]}